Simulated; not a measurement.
{"material": "amorphous P₁₀Se₉₀", "family": "infrared chalcogenide glasses", "design": {"base": "Se", "second": "P", "second_percent": 10, "third": null, "third_percent": 0, "fourth": null, "fourth_percent": 0}, "nominal_atomic_percent": {"P": 10.0, "Se": 90.0}, "method": "One cell of this glass, which learned potentials quenched from the melt and DFT then relaxed. One cell's values scatter about the glass's. The melts were cooled under a load, which was chosen to bring six trial glasses near their measured densities. So fast a quench leaves more disorder than a real glass has, and the composition may really crystallise or unmix. VASP then calculated the cells in r²SCAN+rVV10 at one k-point, without spin. A cell counts as relaxed if no force is over 0.15 eV/Å. A learned potential proposes how the ions follow a strain or a field, and directions in which it slides are pinned. That can leave one cell's modulus a fifth too high. The moduli are Voigt's averages, an upper bound. Neighbours are counted within 0.4 Å of the sum of their covalent radii but not across four-membered rings, and their means are over the atoms. The mean bond length averages each kind of bond's median. The formation energy is from the elements' crystals and molecules, whose runs had their own cutoff and k-meshes, with no correction. The electrons' responses are plain r²SCAN's. The spectrum is of independent electrons on a finer mesh, with the empty bands raised by HSE06's shift. Tauc's line is fitted where α is 100,000 to 400,000 per cm. The index is at 1550 nm, from that spectrum alone. The index leaves out the defects' absorption, below the Tauc gap or under 0.25 eV in r²SCAN. A nearly gapless cell's index can be a fifth from the others'.", "check_against_measurements": {"summary": "Against measurements on chalcogenide films and glasses, this method's mean error, and its root-mean-square error in a change, were: density 3% low and 4% (32 cases, and 1 with no value); Young's modulus 14% low and 20% (32 cases); index 7% high and 11% (18 cases); dielectric constant κ 4% high and 24% (8 cases, and 2 with no value); Tauc gap 22% low and 29% (27 cases). Over amorphous materials of all sorts, they were 1% high and 2% for 50 bond lengths, and 1% high and 13% for 53 coordination numbers. Between like materials the Tauc gap did no better than predicting no change. There were too few cases to judge dielectric constant κ. No formation energy or thermal conductivity was compared.", "properties": {"density": {"bar": "met", "least_change_taken_as_resolved": "10%"}, "Young's modulus": {"bar": "missed, with an error in a change of 20%, against a bar of 13% and 44% for predicting no change", "least_change_taken_as_resolved": "22%"}, "refractive index": {"bar": "missed, with an error in a change of 11%, against a bar of 3.5% and 22% for predicting no change", "least_change_taken_as_resolved": "13%"}, "mean bond length": {"bar": "missed, with an error in a change of 2.7% among films, against a bar of 2% and 22% for predicting no change", "least_change_taken_as_resolved": "4%"}, "mean coordination number": {"bar": "missed, with an error in a change of 13% (15% among films), against a bar of 10% and 69% for predicting no change", "least_change_taken_as_resolved": "17%"}}, "failed": {"Tauc gap, between like materials": "an error in a change of 29%, against a bar of 9% and 24% for predicting no change"}}, "atoms_in_the_cell": {"P": 10, "Se": 90}, "density_g_per_cm3": 4.016, "youngs_modulus_gpa": 11.904, "mean_coordination": 2.16, "mean_bond_length_angstrom": 2.336, "formation_energy_ev_per_atom": 0.079, "static_dielectric_constant": 9.65, "refractive_index": 2.687, "tauc_gap_ev": 1.417, "bulk_modulus_gpa": 10.549, "shear_modulus_gpa": 4.537, "electronic_dielectric_constant": 6.997, "hse06_gap_between_levels_at_gamma_ev": 1.333, "failures": [], "structure_from_the_learned_potential": {"cubic_cell_side_angstrom": 14.511, "positions_angstrom": {"P": [[14.364, 11.623, 9.125], [0.907, 0.553, 4.042], [3.577, 13.585, 3.924], [6.159, 2.748, 13.442], [0.207, 8.849, 6.86], [3.055, 10.606, 2.904], [11.805, 1.775, 7.891], [13.897, 12.393, 2.892], [6.145, 5.99, 12.751], [11.304, 10.917, 9.965]], "Se": [[10.643, 3.141, 1.815], [3.029, 12.288, 12.816], [12.104, 5.058, 13.624], [3.961, 5.799, 7.128], [7.403, 1.043, 12.542], [4.733, 14.455, 10.167], [0.709, 1.347, 8.57], [8.363, 2.595, 1.739], [11.033, 5.984, 5.363], [14.025, 9.365, 8.986], [5.863, 0.317, 6.319], [1.821, 2.474, 4.85], [2.68, 8.87, 12.227], [3.933, 9.955, 0.918], [7.458, 13.193, 5.545], [9.737, 9.321, 6.939], [10.754, 12.038, 4.692], [3.366, 3.374, 10.031], [6.167, 7.822, 9.602], [10.031, 12.162, 12.891], [7.562, 4.137, 0.059], [11.757, 7.671, 1.908], [1.91, 5.843, 5.993], [7.423, 6.921, 6.245], [12.117, 0.243, 9.514], [3.97, 3.285, 1.566], [13.096, 12.024, 10.977], [2.29, 14.45, 2.274], [11.359, 9.857, 3.403], [7.404, 13.447, 1.6], [12.56, 13.564, 4.309], [10.881, 3.106, 11.073], [10.216, 0.723, 6.646], [9.651, 6.972, 1.167], [9.152, 2.385, 5.379], [0.867, 0.7, 12.128], [0.666, 3.76, 14.323], [10.612, 12.219, 1.22], [6.537, 5.675, 10.526], [4.897, 11.297, 4.118], [2.385, 9.622, 6.848], [2.74, 7.166, 1.941], [11.211, 9.081, 11.302], [11.352, 2.858, 14.086], [7.565, 8.86, 11.223], [4.36, 12.187, 0.214], [9.608, 14.428, 1.279], [2.731, 8.531, 3.867], [11.127, 3.742, 8.752], [13.915, 12.792, 7.412], [2.854, 9.725, 9.158], [7.927, 6.123, 4.049], [0.918, 13.215, 13.366], [0.299, 3.924, 3.663], [8.18, 10.195, 3.375], [6.198, 8.28, 13.037], [6.193, 9.234, 4.128], [5.545, 12.239, 10.334], [0.499, 7.176, 1.214], [0.305, 6.615, 7.499], [3.934, 5.606, 13.217], [7.44, 3.206, 6.789], [10.177, 0.9, 10.72], [2.859, 6.656, 11.438], [13.687, 10.275, 3.603], [12.897, 12.658, 0.862], [7.817, 12.033, 7.523], [11.177, 11.185, 6.962], [11.309, 7.539, 7.126], [0.099, 9.309, 0.305], [8.401, 5.215, 7.53], [9.503, 12.128, 10.505], [14.123, 2.817, 1.738], [10.25, 6.449, 13.421], [2.136, 2.193, 13.426], [5.693, 11.213, 8.225], [4.201, 3.572, 7.848], [12.637, 6.245, 3.694], [7.612, 11.164, 1.266], [0.349, 9.034, 12.512], [13.84, 2.074, 6.825], [5.819, 6.177, 3.058], [1.956, 13.652, 5.525], [5.3, 1.539, 0.676], [1.036, 3.342, 9.811], [9.823, 9.837, 13.115], [5.001, 0.855, 4.239], [6.683, 1.211, 10.298], [4.809, 4.105, 3.579], [2.052, 11.874, 9.704]]}}, "structure_relaxed_by_dft": {"cubic_cell_side_angstrom": 14.529, "positions_angstrom": {"P": [[14.407, 11.509, 8.966], [0.869, 0.522, 4.03], [3.62, 13.742, 3.85], [6.119, 2.534, 13.761], [0.373, 8.773, 6.755], [3.056, 10.712, 2.666], [11.95, 2.032, 8.104], [13.884, 12.456, 2.897], [6.215, 5.883, 12.746], [11.359, 10.778, 9.977]], "Se": [[10.521, 3.187, 2.459], [3.169, 12.226, 12.694], [11.797, 5.044, 13.631], [4.018, 5.781, 7.006], [7.11, 0.625, 12.94], [4.908, 14.431, 10.036], [0.787, 1.215, 8.548], [8.319, 2.561, 2.271], [11.018, 5.986, 5.086], [14.183, 9.234, 8.881], [5.745, 0.275, 6.431], [1.736, 2.499, 4.734], [2.838, 8.887, 12.217], [4.108, 9.922, 0.812], [7.303, 13.22, 5.481], [9.723, 9.234, 6.847], [10.786, 12.083, 4.828], [3.448, 3.365, 9.913], [6.146, 7.779, 9.631], [10.096, 12.272, 12.846], [7.601, 3.844, 0.298], [11.677, 7.894, 1.829], [2.007, 5.811, 5.781], [7.368, 6.835, 6.262], [12.413, 0.759, 9.928], [3.819, 3.374, 1.649], [13.203, 11.898, 10.842], [2.232, 14.525, 2.225], [11.248, 9.949, 3.448], [7.46, 13.579, 1.566], [12.551, 13.597, 4.355], [9.946, 3.049, 11.544], [10.407, 0.708, 7.021], [9.533, 7.078, 1.312], [9.367, 2.246, 5.6], [1.014, 0.65, 12.173], [0.432, 3.669, 14.335], [10.675, 12.455, 1.153], [6.647, 5.63, 10.552], [4.804, 11.425, 3.995], [2.587, 9.468, 6.812], [2.677, 7.193, 1.842], [11.279, 9.07, 11.45], [10.809, 2.953, 13.807], [7.521, 8.877, 11.176], [4.601, 12.093, 0.012], [9.641, 0.206, 1.582], [2.661, 8.647, 3.677], [11.416, 4.024, 8.413], [13.895, 12.656, 7.273], [2.948, 9.719, 9.123], [7.857, 6.119, 4.037], [1.107, 13.166, 13.363], [14.526, 3.759, 3.667], [8.108, 10.419, 3.6], [6.31, 8.177, 13.062], [6.125, 9.31, 4.1], [5.702, 12.217, 10.287], [0.46, 7.202, 1.034], [0.355, 6.491, 7.281], [3.968, 5.573, 13.204], [7.624, 3.147, 6.918], [10.185, 0.9, 10.753], [2.893, 6.649, 11.44], [13.595, 10.324, 3.516], [12.962, 12.96, 0.887], [7.914, 12.055, 7.392], [11.236, 11.042, 7.068], [11.349, 7.492, 6.883], [0.161, 9.396, 0.243], [8.62, 5.233, 7.455], [9.595, 12.039, 10.429], [13.937, 2.649, 1.701], [9.991, 6.555, 13.573], [2.094, 2.257, 13.515], [5.841, 11.186, 8.188], [4.244, 3.557, 7.713], [12.635, 6.404, 3.466], [7.781, 11.286, 1.38], [0.535, 9.248, 12.466], [13.9, 1.971, 6.859], [5.72, 6.279, 3.114], [2.018, 13.653, 5.452], [5.067, 1.474, 0.967], [1.124, 3.255, 9.73], [9.925, 9.977, 13.237], [4.986, 1.029, 4.371], [6.826, 1.119, 10.645], [4.645, 4.239, 3.65], [2.085, 11.875, 9.473]]}}, "run_times": ["melt and quench on a learned NEP in LAMMPS, and an anneal on PET-MAD-S 1.6, 6 runs (100 atoms): 1,408 to 1,487 s each on 4 vCPUs (AMD EPYC).", "r²SCAN+rVV10 relaxation in VASP, 6 runs (100 atoms): 805 to 4,456 s each on 16 vCPUs (AMD EPYC).", "r²SCAN response to a field in VASP, 3 runs (100 atoms): 1,683 to 7,511 s each on 16 vCPUs (AMD EPYC).", "r²SCAN+rVV10 force constants in VASP, 3 runs (100 atoms): 509 to 883 s each on 16 vCPUs (AMD EPYC).", "r²SCAN+rVV10 elastic constants in VASP, 6 runs (100 atoms): 985 to 1,471 s each on 16 vCPUs (AMD EPYC).", "HSE06 levels in VASP, 4 runs (100 atoms): 173 to 304 s each on 16 vCPUs (AMD EPYC).", "r²SCAN optical spectrum in VASP, 4 runs (100 atoms): 659 to 960 s each on 16 vCPUs (AMD EPYC, Intel Xeon).", "r²SCAN response to a field in VASP, with no result: 223 s on 16 vCPUs (AMD EPYC)."]}